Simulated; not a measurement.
{"formula": "Mg2NiAu4", "space_group": "I4/mmm", "property": "Bader charges", "method": {"name": "r²SCAN, with Bader's analysis of the density", "program": "our DFT code", "known_error": "In our tests on over 100 crystals, our DFT code's and VASP's mean charges of an element differed by 0.01 e in the median, and by about 0.3 e at most, in perchlorates, where our DFT code's match a calculation with all the electrons."}, "notes": ["A Bader charge is not an oxidation state: in a salt it's usually smaller, and in an alloy it also counts how the atoms share the space.", "Our own script averages the atoms' charges, and gives any maximum of the density on a bond between two like atoms of a non-metal or metalloid to those atoms.", "Electrons between the atoms, as in an electride, count as an atom's unless the density has a maximum there.", "The values leave out spin–orbit coupling."], "structure": {"cell": {"a": 5.576, "c": 7.798}, "sites": [["Mg", "4c", 0, 0.5, 0], ["Ni", "2a", 0, 0, 0], ["Au", "8f", 0.25, 0.25, 0.25]], "relaxed_in": "r²SCAN", "starting_structure": "a calculated one from the Alexandria database"}, "values": {"mean_charges_e": {"Mg": 1.62, "Ni": -0.1, "Au": -0.79}, "mean_basin_volumes_Å3": {"Mg": 5.7, "Ni": 13.8, "Au": 24.0}}, "ground_state": {"method": "r²SCAN", "program": "our DFT code", "energy_above_hull_meV_per_atom": 72, "magnetic_order": "none"}, "run_times": {"this_property": ["Our DFT code, r²SCAN single point with Bader charges (7 atoms, 9×9×9 k-mesh): 17 s on 4 vCPUs (AMD EPYC)."]}}